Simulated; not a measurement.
{"formula": "AgZnIrF6", "space_group": "P-31c", "property": "elastic stiffness", "method": {"name": "r²SCAN, from the stresses under strains of about 1% with the atoms relaxed, at 0 K", "program": "dft", "known_error": "In our tests of r²SCAN on semiconductors and insulators without moments, the bulk modulus was typically 6% from the measured one (167 crystals), and the shear modulus 4%, mostly too high (57)."}, "notes": ["The constants are the independent ones, in Voigt's notation, with x along a and y in the plane of a and b.", "The first three moduli are a polycrystal's, as Hill's means of Reuss's and Voigt's bounds, and they give the sound speeds and the Debye temperature. The hydrostatic bulk modulus is a single crystal's, in the limit of zero pressure. The minimum conductivity is Cahill's estimate of what vibrations alone would carry in the same solid fully disordered, at high temperature, and isn't the crystal's.", "An elastically stable crystal can still have unstable vibrations.", "The values leave out spin–orbit coupling.", "The remaining notes are on the crystal's structure and ground state.", "r²SCAN puts Cu's and Ag's filled d levels too high, so such a compound's gap is typically 1 to 2 eV too narrow, and can close.", "With spin–orbit coupling a gap in r²SCAN is usually too narrow, so it needn't be nearer the real one than the gap without."], "structure": {"cell": {"a": 5.398, "c": 10.194}, "sites": [["Ag", "2b", 0, 0, 0], ["Zn", "2c", "1/3", "2/3", 0.25], ["Ir", "2d", "2/3", "1/3", 0.25], ["F", "12i", 0.0036, 0.359, 0.6471]], "relaxed_in": "r²SCAN", "starting_structure": "a calculated one from the Alexandria database"}, "values": {"bulk_modulus_GPa": 54.5, "shear_modulus_GPa": 14.6, "young_modulus_GPa": 40.2, "poisson_ratio": 0.38, "elastically_stable": true, "elastic_constants_GPa": {"C11": 98.8, "C12": 64.6, "C13": 45.9, "C33": 47.1, "C44": 15.9, "C15": 4.4}, "density_g_per_cm3": 6.19, "hydrostatic_bulk_modulus_GPa": 47.1, "bulk_modulus_bounds_GPa": [47.1, 61.9], "shear_modulus_bounds_GPa": [13.6, 15.7], "universal_anisotropy_index": 1.1, "bulk_over_shear_modulus": 3.73, "young_moduli_along_x_y_z_GPa": [44.4, 44.4, 21.3], "linear_compressibilities_along_x_y_z_per_TPa": [0.34, 0.34, 20.6], "longitudinal_sound_speed_km_per_s": 3.46, "transverse_sound_speed_km_per_s": 1.54, "mean_sound_speed_km_per_s": 1.73, "debye_temperature_K": 213, "minimum_lattice_thermal_conductivity_W_per_m_K": 0.62}, "ground_state": {"method": "r²SCAN", "program": "dft", "energy_above_hull_meV_per_atom": 48, "magnetic_order": "none"}, "run_times": {"this_property": ["r²SCAN relaxation in a fixed cell for the elastic constants, 5 runs (18 atoms, 75 k-points): from 5 s (1 step) to 16 s (6 steps) on 16 vCPUs, summing to 60 s."]}}